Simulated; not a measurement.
{"step": "Ta((CH3)3CN)(N(CH3)2)3* → Ta(CH3C(CH2)(CH3)N)(N(CH3)2)3* + H*", "face": "ε-TaN(10-11)", "about": "Part of a network of reactions for the thermal atomic layer deposition of TaN on itself. The slab was cut from the crystal at rev-vdW-DF2's lattice (a = 5.210, c = 2.913 Å), and is 9.2 Å thick, with its lowest 58% of atoms held and N outermost. In rev-vdW-DF2 it had the lowest surface energy of 12 endings with the film's own formula, of 4 low-index faces that aren't polar, each in its smallest cell. In rev-vdW-DF2's tests of this slab with Cl, CO and an adatom, a finer k-mesh than the energies' moved an energy of adsorption by up to 0.02 eV (0.7%), a wider cell (where the site was the same) by 0.006 eV (0.3%), and more held layers by 0.03 eV (1.1%), where the percentages are of those energies' mean size. Vibrations are taken on a rigid slab, so by the reduced mass the stretch of a bond to one of its N, other than H's, can be a quarter or more too low. The film is taken to be this form of the crystal, though it may grow in another, or be amorphous.", "method": "Plane-wave PAW DFT in our DFT code. rev-vdW-DF2 made the structures and vibrations, from starts that learned potentials proposed, and r²SCAN+rVV10, optB88-vdW and RPBE are single points on those structures. optB88-vdW is close kin to rev-vdW-DF2, so their agreement shows little, and RPBE has no dispersion, so it binds large fragments too weakly. A star marks what is adsorbed. Each fragment is alone in its cell on a clean face, where a film that grows is crowded and rough. Energies are electronic, with no zero-point energy unless they say so. The slab is Ta84N84, with its lowest 98 atoms held, in a cell of 1.96 nm² by 27.5 Å, with a dipole correction. Its k-mesh is 2×2 shifted for structures and 2×2 shifted for energies, which are extrapolated from a Gaussian smearing of 0.2 eV. Each energy had a search for lower electronic states. rev-vdW-DF2's also tested for a magnet, and the other methods have spin only where it found one. Wavenumbers are with the slab held still, so by the reduced mass the stretch of a bond to one of its atoms is too low, by up to about half where that atom is much the lighter. Reactants and products are each at their lowest found, and apart, from runs that aren't among those timed here. For a metal complex that any cycle doses, a whole silane, H2, O2, O3 and N2O, that is only among the forms in which it lands from the gas. Free molecules and solids were relaxed in rev-vdW-DF2 too, in cells and meshes of their own, and each method has one cutoff for them and the slab. Atoms count as bonded within 1.22 times the sum of their covalent radii plus 0.1 Å, and hollows of different stacking aren't told apart.", "search": "The learned potential PET-MAD began 18 scans and 40 guesses with the bonds half made, and refined the lowest, which it also tried at 24 other places. Another learned potential climbed from 32 copies of the lowest tops. DFT tried 2 of the lowest paths, and a lower one may exist. Moves between sites and conformers are taken to be faster than the step. One calculator jumped between all these structures, which is the likely cause of any warning on its trajectory's energy.", "known_errors": ["Against 15 barriers of small molecules on Ru, Rh, Ir and NiAl, derived from measurements (three are those of functionals that match molecular beams, one of them RPBE), the mean absolute error was 0.41 eV (46% of the mean size) in rev-vdW-DF2, 0.50 (55%) in r²SCAN+rVV10, 0.35 (39%) in optB88-vdW and 0.16 (18%) in RPBE. On average rev-vdW-DF2 put the 7 from the gas 0.56 eV (77%) too low, the 5 splittings on the surface 0.29 eV (31%) too low and the 3 recombinations 0.28 eV (22%) too high. In rev-vdW-DF2, 29 differences between them of over 0.2 eV (0.87 on average) were 58% off, and 86% had the right sign. So rev-vdW-DF2 missed our pass mark (0.2 eV and 25%, with differences under 50% off and 85% right in sign). RPBE met it. Trends between faces are barely tested. No measured case had a halogen, a precursor or a large ligand, or was on Mo or a silicide.", "In all 26 whole reactions that were checked against tabulated enthalpies (of metal halides, carbonyls and RuO₄), all four methods put the way from the gaseous precursor to the film too far uphill, by a mean 1.6 to 1.9 eV a molecule (47% to 57% of the mean size). Their spread doesn't show this error, and how it's shared among the steps is unknown.", "A random 162 steps were searched again on PET-MAD alone, about three times as hard and from another seed. In rev-vdW-DF2 its top was over 0.1 eV lower (about 14% of a typical barrier) in 24, and that much higher in 11. Only 10 of the lower ones were converged saddles that lead to the products, and those were at most 0.5 eV lower.", "As a test of the program alone, VASP made r²SCAN+rVV10 single points on the same structures for 1099 steps of smaller fragments without spin. Its barriers differed from our DFT code's by a mean 0.004 eV (0.6% of their mean size), and by at most 0.03."], "outcome": "The top is a saddle that was converged on DFT's forces, with a negative curvature along its mode. DFT relaxations from its two sides gave the structures before and after it. Those could stop at 0.05 eV/Å, so either may be a shelf and no true minimum.", "top_above_the_reactants_eV": {"rev-vdW-DF2": 0.43, "r²SCAN+rVV10": 0.35, "optB88-vdW": 0.52, "RPBE": 0.68, "range": "0.33 eV, 67% of their mean size (0.17 eV without RPBE)"}, "top_above_the_free_molecule_eV": {"rev-vdW-DF2": -3.61, "r²SCAN+rVV10": -4.24, "optB88-vdW": -3.79, "RPBE": -0.36, "range": "3.88 eV, 129% of their mean size (0.63 eV without RPBE)", "signs": "agree"}, "reaction_energy_eV": {"rev-vdW-DF2": -0.73, "r²SCAN+rVV10": -0.82, "optB88-vdW": -0.75, "RPBE": -0.53, "range": "0.29 eV, 41% of their mean size (0.09 eV without RPBE)", "signs": "agree"}, "rates": {"about": "By transition-state theory, at kT/h over the highest in free energy of the top and the two sides, with no tunnelling, diffusion or count of equivalent paths. Where two fragments meet, a constant is per site, and is to be multiplied by both coverages. The adsorbate's atoms vibrate harmonically on a rigid slab, with imaginary modes and those under 50 cm⁻¹ raised to that, which understates the entropy of what is loosely bound.", "°C": [200, 300, 400], "forward": {"rev-vdW-DF2_zero_point_change_to_the_top_eV": -0.21, "rev-vdW-DF2_prefactor_over_the_top_at_300_°C_per_s": "2.0e+12", "log10_rate_constant_per_s": {"rev-vdW-DF2": [9.9, 10.4, 10.7], "r²SCAN+rVV10": [10.7, 11.0, 11.2], "optB88-vdW": [8.9, 9.5, 10.0], "RPBE": [7.2, 8.1, 8.8], "range": [3.5, 2.9, 2.4], "range_without_RPBE": [1.8, 1.5, 1.2]}}, "backward": {"rev-vdW-DF2_zero_point_change_to_the_top_eV": -0.05, "rev-vdW-DF2_prefactor_over_the_top_at_300_°C_per_s": "5.7e+12", "log10_rate_constant_per_s": {"rev-vdW-DF2": [0.9, 3.0, 4.5], "r²SCAN+rVV10": [0.8, 2.9, 4.4], "optB88-vdW": [-0.3, 2.0, 3.6], "RPBE": [0.3, 2.5, 4.0], "range": [1.2, 1.0, 0.9], "range_without_RPBE": [1.2, 1.0, 0.9]}}, "from_the_gas": {"about": "Of an ideal gas that is trapped at every collision, and then either leaves or takes this step, on 15 sites a nm².", "collisions_per_site_and_s_at_10_Pa": [4100.0, 3700.0, 3500.0], "log10_chance_per_collision": {"rev-vdW-DF2": [0.0, 0.0, 0.0], "r²SCAN+rVV10": [0.0, 0.0, 0.0], "optB88-vdW": [0.0, 0.0, 0.0], "RPBE": [-5.7, -6.4, -6.9], "range": [5.7, 6.4, 6.9], "range_without_RPBE": [0.0, 0.0, 0.0]}}}, "in_rev-vdW-DF2": {"apart": {"Ta((CH3)3CN)(N(CH3)2)3*": "Ta to 4 Ta; N to 1 Ta (×2)", "Ta(CH3C(CH2)(CH3)N)(N(CH3)2)3*": "Ta to 1 N and 2 Ta; C to 1 Ta; N to 1 Ta (×2)", "H*": "H to 2 Ta"}, "along_the_path": {"before": {"eV_against_the_top_on_the_structures_mesh": -0.35, "parting_C11–H14_Å": 1.11, "bonded": "Ta to 1 N and 2 Ta; N to 1 Ta (×2); C to 1 Ta; H to 1 Ta"}, "top": {"eV_against_the_top_on_the_structures_mesh": 0.0, "parting_C11–H14_Å": 1.46, "bonded": "Ta to 1 N and 2 Ta; C to 1 Ta (×2); H to 1 Ta (×2); N to 1 Ta (×2)"}, "after": {"eV_against_the_top_on_the_structures_mesh": -0.64, "parting_C11–H14_Å": 2.29, "bonded": "Ta to 1 N and 2 Ta; C to 1 Ta (×2); H to 2 Ta; N to 1 Ta (×2); H to 1 Ta"}}, "at_the_top": {"bonds_to_the_slab_Å": {"Ta1–N(s)": [2.1], "Ta1–Ta(s)": [3.14, 3.42], "C11–Ta(s)": [2.42], "H14–Ta(s)": [1.87], "N20–Ta(s)": [2.22], "C25–Ta(s)": [2.69], "H26–Ta(s)": [2.15], "N29–Ta(s)": [2.37]}, "own_bonds_Å": {"C2–C6": 1.54, "C6–C7": 1.54, "C6–C11": 1.57, "Ta1–N15": 1.79, "C6–N15": 1.45, "Ta1–N20": 2.21, "C16–N20": 1.48, "N20–C21": 1.49, "C25–H26": 1.15, "Ta1–N29": 2.28, "C25–N29": 1.47, "N29–C30": 1.48, "Ta1–N38": 2.02, "C34–N38": 1.46, "N38–C39": 1.46}, "bader_charge_e": -0.52, "bader_charges_e": {"Ta1": 2.37, "C2": 0.03, "C6": 0.41, "C7": 0.03, "C11": -0.29, "N15": -1.19, "C16": 0.3, "N20": -1.2, "C21": 0.28, "C25": 0.21, "N29": -1.16, "C30": 0.28, "C34": 0.33, "N38": -1.13, "C39": 0.34}, "work_function_eV": {"clean": 4.27, "with_it": 3.53}, "d_band_centre_of_the_bonded_atoms_when_clean_eV": 0.83, "largest_move_of_a_slab_atom_Å": 0.11, "wavenumbers_cm-1": "1010i 47 52 62 66 83 92 123 134 137 140 175 193 200 206 211 213 215 232 240 247 252 256 262 275 289 301 305 308 318 345 355 362 369 411 432 434 457 473 495 515 526 527 561 594 776 880 895 898 899 927 947 989 997 1022 1027 1029 1034 1061 1063 1071 1090 1095 1107 1119 1124 1126 1131 1148 1183 1195 1208 1221 1231 1310 1333 1349 1361 1373 1383 1387 1396 1400 1411 1416 1417 1423 1425 1427 1435 1435 1438 1442 1444 1446 1452 1461 1463 1529 1736 2377 2866 2875 2885 2885 2886 2896 2899 2900 2917 2931 2937 2939 2945 2953 2958 2959 2977 2978 2999 3005 3011 3011 3015 3029 3043", "structure_Å": "Ta1 0.00 0.00 2.09; C2 -3.18 1.32 4.27; H3 -4.09 1.90 4.49; H4 -3.43 0.25 4.27; H5 -2.44 1.51 5.06; C6 -2.61 1.73 2.89; C7 -2.21 3.22 2.93; H8 -3.09 3.86 3.10; H9 -1.48 3.39 3.73; H10 -1.77 3.52 1.97; C11 -3.73 1.50 1.82; H12 -4.13 0.47 1.92; H13 -4.55 2.20 2.06; H14 -2.80 1.52 0.70; N15 -1.41 0.95 2.65; C16 -2.35 -2.05 2.13; H17 -2.78 -3.01 1.82; H18 -2.94 -1.23 1.71; H19 -2.40 -1.97 3.23; N20 -0.94 -1.95 1.67; C21 -0.24 -3.12 2.27; H22 -0.30 -3.07 3.37; H23 -0.73 -4.05 1.93; H24 0.81 -3.15 1.96; C25 1.46 2.65 1.75; H26 2.29 3.32 1.33; H27 0.44 2.89 1.40; H28 1.48 2.89 2.83; N29 1.81 1.25 1.48; C30 3.11 1.01 2.13; H31 3.48 0.00 1.87; H32 3.01 1.06 3.23; H33 3.85 1.76 1.80; C34 2.11 -1.52 3.75; H35 1.90 -2.47 4.27; H36 2.97 -1.05 4.26; H37 2.42 -1.77 2.72; N38 0.94 -0.65 3.76; C39 0.54 -0.36 5.14; H40 0.30 -1.29 5.68; H41 -0.34 0.29 5.15; H42 1.36 0.14 5.69; Ta(s) 1.74 0.58 -0.79; Ta(s) -0.60 -1.66 -0.50; N(s) -0.14 0.25 0.02; Ta(s) -4.12 2.14 -0.48; Ta(s) 1.49 4.03 -0.55"}}, "notes": ["Whatever has over nine atoms other than H is in a wider cell than the rest. Each energy is taken against its own cell's clean slab."], "run_times": ["a search for a fragment's poses with the learned potential PET-MAD (210 atoms): 3,317 s on 16 vCPUs (AMD EPYC).", "a search for a step's saddles with the learned potential PET-MAD (210 atoms): 2,688 s on 16 vCPUs (AMD EPYC).", "rev-vdW-DF2 search for a saddle and its ends in our DFT code, with the learned potential PET-MAD choosing the steps (210 atoms): 6,679 s on 16 vCPUs (AMD EPYC).", "rev-vdW-DF2 relaxation of a slab in our DFT code (168 atoms): 202 s on 16 vCPUs (Intel Xeon).", "a run of our DFT code that needed more memory, 2 runs (168 to 210 atoms): 312 to 398 s each on 16 vCPUs (AMD EPYC).", "rev-vdW-DF2 single point on a slab in our DFT code, with a search for lower electronic states, 2 runs (168 to 210 atoms): 890 to 1,612 s each on 32 vCPUs (AMD EPYC, Intel Xeon).", "r²SCAN+rVV10 single point on a slab in our DFT code, with a search for lower electronic states, 2 runs (168 to 210 atoms): 721 to 1,000 s each on 16 vCPUs (Intel Xeon).", "optB88-vdW single point on a slab in our DFT code, with a search for lower electronic states, 2 runs (168 to 210 atoms): 294 to 496 s each on 16 vCPUs (AMD EPYC, Intel Xeon).", "RPBE single point on a slab in our DFT code, with a search for lower electronic states, 2 runs (168 to 210 atoms): 183 to 431 s each on 16 vCPUs (AMD EPYC, Intel Xeon).", "rev-vdW-DF2 single point on a slab in our DFT code, with a search for lower electronic states (168 atoms): 192 s on 16 vCPUs (AMD EPYC).", "searches for saddles and their ends with a learned potential, and not DFT (210 atoms): 30 s on one shared H100.", "rev-vdW-DF2 force constants of an adsorbate by finite differences in our DFT code, 7 runs (210 atoms): 3,842 to 9,765 s each on 16 vCPUs (AMD EPYC, Intel Xeon)."]}